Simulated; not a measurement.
{"formula": "Mg5NiZn4", "space_group": "P4/mmm", "property": "orbital make-up of the electronic states", "method": {"name": "r²SCAN, with Löwdin's projections of the states", "program": "our DFT code", "known_error": "In our tests on 61 crystals, our DFT code and VASP agreed within 0.05 eV on a centre and 1 point on a share nine times in ten, but another choice of orbitals often changes a share by 10 to 60% of itself, and typically moves a centre by 0.1 eV, or by 0.3 for an early metal's d and 0.7 for a metal's p."}, "notes": ["Our DFT code projects the states on free atoms' orbitals, made orthogonal by Löwdin's method, and our own script averages over energy, so counts and shares are approximate.", "A shell's centre is the mean energy of the middle 80% of its filled states, over all its element's atoms, and its marks are the means around their 10% and 90% points. Its count includes its share of the bonds, so a formally empty shell has one too.", "In our tests against measurement (in arXiv:1505.05245 and arXiv:2007.11150), r²SCAN put the d states of Zn and Cd 1.6 to 3.2 eV too high.", "Energies are from the Fermi level, and states are counted down to −12 eV, or −17 for Zn 3d. A shell may have gaps between its marks, so its centre is a mean and needn't be a level. Weight in a distant band can pull a mark far out, and the centre too.", "Densities of states are of both spins, and are converged to about 5%, except beside narrow peaks and in dips. Those at the Fermi level are averaged over about 0.1 eV, so beside a steep edge they take in its tail."], "caution": "Some of these results are doubtful; see the notes after them.", "values": {"filled_shells": {"Ni 3d": {"electrons_per_atom": 9.1, "centre_eV": -1.57, "lower_mark_eV": -2.5, "upper_mark_eV": -0.9}, "Zn 3d": {"electrons_per_atom": 10.0, "centre_eV": -7.72, "lower_mark_eV": -7.9, "upper_mark_eV": -7.5}}, "states_at_the_fermi_level_per_eV_per_atom": 0.31, "mean_states_per_eV_per_atom_in_ranges_from_the_fermi_level": {"−1.5 to 0 eV": 0.56, "−0.3 to 0 eV": 0.35, "0 to 0.3 eV": 0.3, "0 to 1.5 eV": 0.31}, "shares_at_the_fermi_level_percent": {"Ni 3d": 18, "Zn 3d": 1, "the rest": 82}, "states_at_the_fermi_level_per_eV_per_atom_of_its_element": {"Ni 3d": 0.56, "Zn 3d": 0.004}}, "structure": {"cell": {"a": 3.199, "c": 16.149}, "sites": [["Mg", "1a", 0, 0, 0], ["Mg", "2g", 0, 0, 0.2077], ["Mg", "2g", 0, 0, 0.4131], ["Ni", "1d", 0.5, 0.5, 0.5], ["Zn", "2h", 0.5, 0.5, 0.1032], ["Zn", "2h", 0.5, 0.5, 0.3143]], "relaxed_in": "r²SCAN", "starting_structure": "a guess, made by putting other elements into a known structure and scaling its cell"}, "ground_state": {"method": "r²SCAN", "program": "our DFT code", "energy_above_hull_meV_per_atom": 95, "magnetic_order": "none"}, "notes_on_the_results": {"notes": ["Within 1.5 eV of the Fermi level the density of states, per eV and atom and averaged over about 0.1 eV, is highest (1.22) at −1.30 eV. It stays above half of that from −2.08 to −1.07 eV, which reaches beyond those 1.5 eV. Within 1.5 eV of the Fermi level it is lowest (0.29) at the upper end of that range.", "The rest of the states lies in shells that aren't named, such as most elements' outer s, or in no orbital, as between the atoms. At the Fermi level it is so large that the named shells are a poor description. Most metals' empty p shells aren't projected on, so their neighbours' counts and shares take in part of that weight."]}, "run_times": {"this_property": ["Our DFT code, r²SCAN single point with density of states (10 atoms, 363 k-points, 1,764-point k-mesh for the density of states): 14 s on 16 vCPUs (AMD EPYC)."]}}